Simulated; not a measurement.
{"formula": "LaTaO4", "space_group": "Cmc2_1", "property": "shifts of the vibrations at Γ with pressure", "method": {"name": "harmonic modes at Γ, from force constants by perturbation theory in r²SCAN, in cells with 2% less and more volume, with the shape and atoms relaxed", "program": "The DFT code, with our own scripts for the modes and their slopes", "known_error": "In our tests on 14 insulators without moments, half of 62 measured slopes, all under 10 cm⁻¹ per GPa, were met within 0.4, and nine in ten within 1.1."}, "notes": ["A Grüneisen parameter is −d ln ν/d ln V, and a slope is that times the frequency over the bulk modulus, both at zero pressure and 0 K.", "In our tests, two codes' Grüneisen parameters differed by up to 0.15 for lines above 170 cm⁻¹, and mostly by up to 0.4 for those from 90 to 150, and none under 90 was compared. For a line near 90 cm⁻¹ that pressure softens fast, they were −5.9 and −4.4.", "Polar modes are taken at their transverse frequencies.", "Wavevectors q are in the reciprocal axes of the conventional cell.", "The values leave out spin–orbit coupling.", "The remaining notes are on the crystal's structure and ground state.", "In a wide-gap oxide of Ti, V, Nb, Ta, Mo or W, the gap in r²SCAN is typically 0 to 15% below the measured edge of absorption, by our tests."], "caution": "Some of these results are doubtful; see the notes after them.", "structure": {"cell": {"a": 3.952, "b": 14.714, "c": 5.648}, "sites": [["La", "4a", 0, 0.1712, 0], ["Ta", "4a", 0, 0.4149, 0.047], ["O", "4a", 0, 0.0865, 0.5798], ["O", "4a", 0, 0.301, 0.2534], ["O", "4a", 0, 0.3368, 0.78], ["O", "4a", 0, 0.4693, 0.3898]], "relaxed_in": "r²SCAN", "starting_structure": "a measured one from the Crystallography Open Database"}, "values": {"highest_mode_slope_cm-1_per_GPa": 2.3, "highest_mode_gruneisen_parameter": 0.36, "least_gruneisen_parameter_of_modes_from_50_cm-1": -0.32, "modes": [{"frequency_cm-1": 54, "symmetry": "A2", "allowed_in": "Raman", "gruneisen_parameter": 2.5, "slope_cm-1_per_GPa": 1.1, "kinetic_energy_and_motion": "Ta 87%"}, {"frequency_cm-1": 243, "symmetry": "B2", "allowed_in": "Raman and infrared", "gruneisen_parameter": -0.32, "slope_cm-1_per_GPa": -0.6, "kinetic_energy_and_motion": "O 83%, Ta 15%"}, {"frequency_cm-1": 276, "symmetry": "A1", "allowed_in": "Raman and infrared", "gruneisen_parameter": 0.28, "slope_cm-1_per_GPa": 0.6, "kinetic_energy_and_motion": "O 72%, Ta 27%"}, {"frequency_cm-1": 288, "symmetry": "A1", "allowed_in": "Raman and infrared", "gruneisen_parameter": 1.24, "slope_cm-1_per_GPa": 2.8, "kinetic_energy_and_motion": "O 94%"}, {"frequency_cm-1": 325, "symmetry": "A1", "allowed_in": "Raman and infrared", "gruneisen_parameter": 0.48, "slope_cm-1_per_GPa": 1.2, "kinetic_energy_and_motion": "O 76%, Ta 18%"}, {"frequency_cm-1": 423, "symmetry": "A1", "allowed_in": "Raman and infrared", "gruneisen_parameter": 0.52, "slope_cm-1_per_GPa": 1.8, "kinetic_energy_and_motion": "O 96%"}, {"frequency_cm-1": 499, "symmetry": "A1", "allowed_in": "Raman and infrared", "gruneisen_parameter": 1.87, "slope_cm-1_per_GPa": 7.4, "kinetic_energy_and_motion": "O 99%; stretches Ta–O"}, {"frequency_cm-1": 659, "symmetry": "A1", "allowed_in": "Raman and infrared", "gruneisen_parameter": 0.75, "slope_cm-1_per_GPa": 3.9, "kinetic_energy_and_motion": "O 98%; stretches Ta–O"}, {"frequency_cm-1": 729, "symmetry": "A1", "allowed_in": "Raman and infrared", "gruneisen_parameter": 1.02, "slope_cm-1_per_GPa": 5.8, "kinetic_energy_and_motion": "O 96%; stretches Ta–O"}, {"frequency_cm-1": 828, "symmetry": "B2", "allowed_in": "Raman and infrared", "gruneisen_parameter": 0.36, "slope_cm-1_per_GPa": 2.3, "kinetic_energy_and_motion": "O 99%; stretches Ta–O"}], "other_modes_as_cm-1_and_gruneisen_parameter": [[77, 1.7], [93, 1.0], [95, 3.2], [112, 2.1], [123, 2.6], [127, -0.1], [148, 1.5], [155, 2.5], [160, 1.6], [233, 0.2], [250, 0.96], [255, 1.0], [304, 0.62], [326, 0.55], [336, 0.52], [342, 1.79], [366, 0.92], [384, 0.83], [446, 0.91], [509, 1.24], [567, 1.43], [580, 1.42], [663, 1.28]], "bulk_modulus_GPa": 127, "percent_change_of_axes_for_1_percent_of_volume": {"a": 0.12, "b": 0.64, "c": 0.23}}, "ground_state": {"method": "r²SCAN", "program": "dft", "energy_above_hull_meV_per_atom": 0, "magnetic_order": "none"}, "notes_on_the_results": {"notes": ["Its harmonic spectrum, by frozen waves, has a mode of 25i cm⁻¹ at q = (1/2, 1/2, 0), so the crystal may distort at 0 K, and all of this is for the undistorted structure."]}, "run_times": {"this_property": ["r²SCAN relaxation in a fixed cell, 6 runs (12 atoms, 240 k-points): from 18 s (5 steps) to 59 s (8 steps) on 16 vCPUs, summing to 3.6 min.", "r²SCAN DFPT Γ-point phonons with their ground state, 3 runs (12 atoms, 48 k-points): 2.2 to 3.9 min each on 16 vCPUs, summing to 8.4 min.", "Together these used 3.2 vCPU-hours."]}}